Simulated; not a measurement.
{"formula": "BaLa2Cr2O7", "space_group": "I4/mmm", "property": "band gap and magnetic moments under pressure", "method": {"name": "r²SCAN+U (U = 1 eV on Cr), from cells of slightly less and more volume with the shape and atoms relaxed, at 0 K", "program": "dft", "known_error": "In our tests of r²SCAN on nine mostly stiff crystals without moments, the gap's dE/d ln V was on average 1.0 eV from the measured one and its dE/dP 7 meV per GPa, though a soft crystal's error per GPa can be many times that, and those tests say nothing of a magnet's slopes."}, "notes": ["The remaining notes are on the crystal's structure and ground state.", "In our tests on oxides, the gap in r²SCAN with a U missed measured ones by 0.5 eV on average, and was about as often too wide as too narrow.", "r²SCAN+U can choose the wrong magnetic order, or give one to a crystal that really has none."], "values": {"gap_slope_with_pressure_meV_per_GPa": -28.3, "gap_slope_with_log_volume_eV": 4.68, "least_direct_gap_slope_with_log_volume_eV": 4.58, "log_moment_slope_with_log_volume": 0.26, "hydrostatic_bulk_modulus_GPa": 165}, "structure": {"cell": {"a": 3.937, "c": 20.3}, "sites": [["Ba", "2a", 0, 0, 0], ["La", "4e", 0, 0, 0.1809], ["Cr", "4e", 0, 0, 0.402], ["O", "2b", 0, 0, 0.5], ["O", "4e", 0, 0, 0.298], ["O", "8g", 0, 0.5, 0.1053]], "relaxed_in": "r²SCAN+U (U = 1 eV on Cr)", "starting_structure": "a guess, made by putting other elements into another crystal's structure, and relaxing or resizing it with learned potentials"}, "ground_state": {"method": "r²SCAN+U", "program": "dft", "energy_above_hull_meV_per_atom": 0, "band_gap_eV": 2.43, "magnetic_order": "antiferromagnetic"}, "notes_on_the_results": {"notes": ["With 2% less and more volume (steps of 0.02 in ln V), and the shape and atoms relaxed, in the same magnetic order, the pressure changes by +3.45 and −3.16 GPa, which is a bulk modulus of 165 GPa. Each 1% of volume changes a by 0.34% and c by 0.31%.", "The r²SCAN+U gap changes by −98 meV when squeezed and by +89 meV when stretched, so dE/d ln V is 4.68 eV and dE/dP is −28.3 meV per GPa.", "The least direct gap changes by −96 meV when squeezed and by +87 meV when stretched, so its dE/d ln V is 4.58 eV and its dE/dP is −27.7 meV per GPa.", "The integral of the spin density's size, which is 0.50 μB per atom, changes by −0.52% when squeezed and by +0.52% when stretched, so d ln m/d ln V is 0.26."]}, "run_times": {"this_property": ["r²SCAN+U relaxation in a fixed cell, 6 runs (24 atoms, 189 k-points, spin-polarised): from 30 s (1 step) to 77 s (5 steps) on 16 vCPUs (AMD EPYC), summing to 5.1 min.", "r²SCAN+U single point with band energies, 3 runs (24 atoms, 189 k-points, spin-polarised): from 25 s to 32 s (both of those: bands at 34 k-points) on 16 vCPUs (AMD EPYC), summing to 88 s.", "Together these used 1.8 vCPU-hours."]}}